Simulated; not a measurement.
{"formula": "Gd2MoO6", "space_group": "I4_1/acd", "property": "lattice thermal conductivity", "of": {"temperature_K": 600}, "method": {"name": "the phonons' Boltzmann equation with three-phonon, four-phonon and isotope scattering but none by spins, and wave-like tunnelling between branches, on forces from r²SCAN", "program": "The DFT code, phono3py 4.13 and FourPhonon 1.3, with our own scripts for the force constants", "known_error": "In our test of r²SCAN near 300 K on 7 crystals with such strongly damped phonons, it was typically a factor of 1.4 from the measured value, and mostly too low. None of those was a metal or a magnet, or held hydrogen."}, "notes": ["The crystal is taken as perfectly ordered, and any mixing of its elements on one kind of site, as in a solid solution, would usually lower the conductivity, and greatly if their masses differ widely.", "The conductivity is a mean over directions, for the perfect lattice as it is at 0 K, whether or not that survives to this temperature.", "The force constants were fitted to the forces in 40 randomly displaced supercells, with Born charges found by perturbation theory with PBEsol+U, on the crystal as relaxed in that, with a U of 4.38 eV on Mo.", "The forces are those of the antiferromagnetic state that was calculated, at 0 K. Heat that the spins carry is left out, and so is their scattering of phonons. That scattering would lower the lattice's part, above all where the spins are disordered. In our test at 300 K, MnF₂, MnO and MnTe, and NiO and Fe₂O₃ with a U, came out at 0.7 to 1.4 times their measured conductivities, but Cr₂O₃ at 3.4 times.", "The strongest bonds set the cubic forces' share, which says little of a loosely held atom.", "The carriers' medians are weighted by the heat that each mode carries, and that of the free path needn't be the product of the other two. These medians follow whichever modes still carry the heat, so more scattering can raise them.", "Branches are counted from the lowest at each wavevector.", "The phonons' mesh has 150 wavevectors, and a listed mode's share of the heat is that of all its equivalent wavevectors together. The modes nearest Γ also stand for the longer waves that the mesh misses, so their shares, and those of the lowest frequencies, depend on the mesh. The four-phonon rates are sampled at random, so the lifetime and share of a mode that is scattered mostly that way can be far off.", "Tunnelling between branches is in the conductivity, and is left out of the shares of the heat and of the medians.", "The grains' walls are taken to scatter every phonon. The values by axis within one grain have the bulk crystal's tunnelling.", "An element's sites are numbered in the order in which the structure lists them.", "The heat capacity and the diffusivity too are the vibrations' alone.", "Wavevectors q are in the reciprocal axes of the conventional cell.", "The remaining notes are on the crystal's structure and ground state.", "The gap in r²SCAN is typically 20 to 30% too narrow, by our tests.", "r²SCAN can choose the wrong magnetic order, or give one to a crystal that really has none."], "caution": "Some of these results are doubtful; see the notes after them.", "values": {"conductivity_W_per_m_K": 1.8, "conductivity_by_axis_W_per_m_K": {"a": 2.1, "b": 2.1, "c": 1.2}, "isotopically_pure_conductivity_W_per_m_K": 1.8, "conductivity_in_100_nm_grains_W_per_m_K": 1.7, "conductivity_by_axis_within_one_100_nm_grain_W_per_m_K": {"a": 2.1, "b": 2.1, "c": 1.1}, "frequency_below_which_heat_is_carried_in_100_nm_grains_cm-1": {"50%": 153, "90%": 530}, "percent_of_heat_by_the_lowest_three_branches_in_100_nm_grains": 21, "lattice_thermal_diffusivity_mm2_per_s": 0.63, "isochoric_heat_capacity_MJ_per_m3_K": 2.87, "heat_carriers": {"median_free_path_nm": 1.1, "median_speed_km_per_s": 2.4, "median_lifetime_ps": 0.55, "percent_of_heat_capacity_that_carries_half_the_heat": 7.5}, "frequency_below_which_heat_is_carried_cm-1": {"50%": 138, "90%": 528}, "percent_of_heat_by_frequency_cm-1": {"0 to 100": 45, "100 to 200": 12, "200 to 300": 7, "300 to 400": 13, "400 to 500": 12, "500 to 600": 7, "600 to 700": 0, "700 to 800": 2, "over 800": 3}, "percent_of_heat_by_branch": {"1": 8, "2": 8, "3": 8, "4": 5, "5": 6, "6": 1, "7 to 108": 64}, "modes_that_carry_the_most_heat": [{"branch": 3, "at": "q = (0, 0, 1/3)", "equivalent_wavevectors": 2, "frequency_cm-1": 21, "speed_km_per_s": 5.8, "lifetime_ps": 45, "percent_of_heat": 6.4}, {"branch": 4, "at": "q = (1/5, 0, 0)", "equivalent_wavevectors": 4, "frequency_cm-1": 59, "speed_km_per_s": 4.2, "lifetime_ps": 2.3, "percent_of_heat": 2.1}, {"branch": 1, "at": "q = (1/5, 0, 1/3)", "equivalent_wavevectors": 8, "frequency_cm-1": 30, "speed_km_per_s": 2.4, "lifetime_ps": 3.4, "percent_of_heat": 1.9}, {"branch": 2, "at": "q = (1/5, 0, 2/3)", "equivalent_wavevectors": 8, "frequency_cm-1": 39, "speed_km_per_s": 2.7, "lifetime_ps": 3.7, "percent_of_heat": 1.9}, {"branch": 5, "at": "q = (0, 0, 2/3)", "equivalent_wavevectors": 2, "frequency_cm-1": 41, "speed_km_per_s": 5.7, "lifetime_ps": 9.7, "percent_of_heat": 1.8}, {"branch": 2, "at": "q = (1/5, 0, 1/3)", "equivalent_wavevectors": 8, "frequency_cm-1": 32, "speed_km_per_s": 2.6, "lifetime_ps": 2.9, "percent_of_heat": 1.8}, {"branch": 5, "at": "q = (1/5, 0, 1/3)", "equivalent_wavevectors": 8, "frequency_cm-1": 60, "speed_km_per_s": 4.0, "lifetime_ps": 1.1, "percent_of_heat": 1.6}, {"branch": 1, "at": "q = (1/5, 0, 2/3)", "equivalent_wavevectors": 8, "frequency_cm-1": 34, "speed_km_per_s": 2.5, "lifetime_ps": 3.2, "percent_of_heat": 1.4}], "heat_capacity_weighted_anharmonic_linewidth_percent_of_frequency": 7.3, "cubic_forces_at_classical_thermal_displacements_percent_of_harmonic": 20, "four_phonon_percent_of_heat_carrying_phonons_scattering": 15, "tunnelling_percent_of_conductivity": 38}, "structure": {"origin_choice": 2, "cell": {"a": 5.548, "c": 31.24}, "sites": [["Gd", "16d", 0, 0.25, 0.0373], ["Mo", "8a", 0, 0.25, 0.375], ["O", "16e", 0.2427, 0, 0.25], ["O", "32g", 0.1722, 0.0741, 0.8382]], "relaxed_in": "r²SCAN", "starting_structure": "a guess, made by putting other elements into another crystal's structure, and relaxing or resizing it with learned potentials"}, "ground_state": {"method": "r²SCAN", "program": "dft", "energy_above_hull_meV_per_atom": 9, "magnetic_order": "antiferromagnetic"}, "notes_on_the_results": {"notes": ["The conductivity would be 14% higher without four-phonon scattering, and unchanged in the relaxation-time approximation.", "Our own correction for the longest sound waves, which phono3py's mesh samples poorly, has taken 5% off the conductivity.", "Tunnelling isn't calculated again for the mean values without four-phonon scattering, with one isotope of each element and in grains, but is held at 0.68 W/(m K).", "By the fitted force constants, the lowest optical mode at Γ is 37 cm⁻¹, moving the atoms mostly perpendicular to c, with 69% of its kinetic energy on Gd, 16% on Mo and 15% on O; and the lowest mode of the waves that double the cell, at the zone-boundary point q = (0, 0, 1), is 24 cm⁻¹, moving the atoms mostly perpendicular to c, with 64% of its kinetic energy on Gd, 18% on O (12% on O2) and 18% on Mo. Under 40 cm⁻¹ the fit can be off by tens of cm⁻¹, and can hide a weak instability.", "At 600 K its phonons are strongly damped. Heat then also shifts their frequencies, which is left out, and can change the value by a third or more.", "A separate calculation of its harmonic spectrum, by frozen waves, found no imaginary mode at its own wavevectors.", "The remaining notes are on the crystal's structure and ground state.", "The crystal lies 9 meV per atom above another structure of this formula, one from the Materials Project in space group C2/c."]}, "run_times": {"this_property": ["Drawing of randomly displaced supercells: 5 s on 4 vCPUs (AMD EPYC).", "r²SCAN single point, 44 runs (spin-polarised): from 29 s (108 atoms, 2 k-points) to 9.1 min (180 atoms, 2×2×2 k-mesh) on 16 vCPUs (AMD EPYC), summing to 69 min.", "PBEsol+U single point (36 atoms, 25 k-points, spin-polarised): 50 s on 4 vCPUs (AMD EPYC).", "PBEsol+U single point (36 atoms, 100 k-points, spin-polarised): 42 s on 16 vCPUs (AMD EPYC).", "PBEsol+U relaxation (36 atoms, 25 k-points, spin-polarised, 6 steps): 31 s on 16 vCPUs (AMD EPYC).", "PBEsol+U single point with band energies, 2 runs (36 atoms, 100 k-points, spin-polarised): 66 s (bands at 17 k-points) and 77 s (bands at 30 k-points) on 16 vCPUs (AMD EPYC).", "PBEsol+U DFPT permittivity and Born charges with their ground state (36 atoms, 49 k-points, 128-point k-mesh for the field's response in a reduced basis, spin-polarised): 12 min on 32 vCPUs (AMD EPYC).", "phono3py and FourPhonon, phonon Boltzmann transport with three-phonon scattering and randomly sampled four-phonon processes, after a fit of force constants to given forces (36 atoms, 150 three-phonon q-points): 8.8 min on 16 vCPUs (Intel Xeon).", "Together these used 28 vCPU-hours."]}}